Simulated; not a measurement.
{"formula": "Y6Au2N", "space_group": "P2_1/c", "property": "relaxed structure and formation energy", "method": {"name": "r²SCAN", "program": "our DFT code", "known_error": "On alloys and other crystals with few anions or none in our tests, it missed measured formation enthalpies by 0.05 eV per atom and volumes by 1.5% on average. Its competing phases and elements may have used any of our builds. Put on one zero, their energies agreed within 0.13 meV per atom in nine of ten, but about one magnetic run in fifty ended in another state."}, "notes": ["A learned potential took the relaxation's first steps, and DFT finished it. No distortion of lower symmetry was looked for, except any that an order of spins or orbitals brings, so the crystal may be unstable against one.", "The values with spin–orbit coupling rest on a further run, with no atom moved. All the others leave it out. In our tests on six compounds, our DFT code and VASP differed by 0.01 eV per atom on average in the coupling's effect on the formation energy.", "The hull is built from a list of measured and predicted phases of these elements, in the same method. Most of those were relaxed by a learned potential and then loosely by DFT, which in a few left the potential's cell as it was.", "In our tests the cohesive energies of 22 transition metals missed by 0.4 eV per atom on average, and a compound carries its elements' errors in proportion.", "The states at the Fermi level are averaged over about 0.1 eV.", "A label such as Y1 counts that element's sites, in the structure's order.", "The formation energy is relative to hcp Y (ferromagnetic in r²SCAN, unlike the real metal; the moments lower that metal by about 40 meV per Y atom), fcc Au and N₂ molecules.", "Our list of phases has no other structure of this formula, so none was compared."], "values": {"formation_energy_eV_per_atom": -0.891, "energy_above_hull_meV_per_atom": 18, "cohesive_energy_eV_per_atom": 4.93, "band_gap_eV": 0.0, "states_at_fermi_level_per_eV_per_atom": 0.71, "unenhanced_sommerfeld_coefficient_mJ_per_K2_per_mol_of_atoms": 1.68, "density_g_per_cm3": 7.04, "volume_Å3_per_atom": 24.66, "magnetic_order": "none", "formation_energy_with_spin_orbit_eV_per_atom": -0.914, "band_gap_with_spin_orbit_eV": 0.0, "states_at_fermi_level_with_spin_orbit_per_eV_per_atom": 0.7, "dimensions_of_bonding": 3, "is_polar": false, "nearest_neighbours_Å": {"Y–N": 2.42, "Y–Au": 2.87}, "neighbours": {"Y1": "1 N at 2.43 Å, 2 Au at 2.87 and 3.02 Å and 8 Y at 3.40 to 3.65 Å", "Y2": "1 N at 2.43 Å, 3 Au (1 at 2.93, 1 at 3.05 and 1 at 3.48 Å) and 8 Y at 3.42 to 3.65 Å", "Y3": "1 N at 2.42 Å, 3 Au (1 at 2.92, 1 at 3.03 and 1 at 3.47 Å) and 8 Y at 3.40 to 3.65 Å", "Au": "8 Y (6 at 2.87 to 3.05 and 2 at 3.47 to 3.48 Å)", "N": "6 Y (2 at 2.42 and 4 at 2.43 Å) [NY₆ octahedron]"}, "lowest_mixture_of_other_formulas": [{"formula": "Y2Au", "space_group": "Pnma", "share_of_atoms": 0.667, "formation_energy_eV_per_atom": -0.709, "structure_is_from": "the Materials Project"}, {"formula": "YN", "space_group": "Fm-3m", "share_of_atoms": 0.222, "formation_energy_eV_per_atom": -1.959, "structure_is_from": "the Materials Project"}, {"formula": "Y", "share_of_atoms": 0.111}], "energy_above_that_mixture_meV_per_atom": 18}, "structure": {"cell": {"a": 6.644, "b": 6.914, "c": 11.683, "beta": 124.2}, "sites": [["Y", "4e", 0.1374, 0.0208, 0.2416], ["Y", "4e", 0.2525, 0.7162, 0.0527], ["Y", "4e", 0.3389, 0.2032, 0.0532], ["Au", "4e", 0.2786, 0.0616, 0.7504], ["N", "2a", 0, 0, 0]], "relaxed_in": "r²SCAN", "before_relaxation": {"source": "a calculated one from the Alexandria database", "space_group": "P2_1/c", "cell": {"a": 6.682, "b": 6.96, "c": 11.699, "beta": 124.34}, "sites": [["Y", "4e", 0.14, 0.0199, 0.2423], ["Y", "4e", 0.2491, 0.7144, 0.0514], ["Y", "4e", 0.34, 0.2013, 0.0519], ["Au", "4e", 0.2781, 0.064, 0.7502], ["N", "2a", 0, 0, 0]]}}, "notes_on_the_results": {"notes": ["No lower state came from starting with parallel or opposed spins."]}, "run_times": {"relaxation_and_ground_state": ["The learned potential PET-MAD, first guess at the structure, which DFT may not use (18 atoms): 15 s on 4 vCPUs (AMD EPYC).", "Our DFT code, r²SCAN single point (18 atoms, 24 k-points, spin-polarised): 63 s on 4 vCPUs (Intel Xeon).", "Our DFT code, r²SCAN single point, 12 runs (18 atoms): from 10 s (72 k-points, light settings) to 55 s (72 k-points, spin-polarised, light settings) on 16 vCPUs (Intel Xeon), summing to 7.0 min.", "Our DFT code, r²SCAN relaxation (18 atoms, 96 k-points, 5 steps): 29 s on 16 vCPUs (Intel Xeon).", "Our DFT code, r²SCAN single point with band energies (18 atoms, 96 k-points, bands at 164 k-points): 36 s on 16 vCPUs (Intel Xeon).", "Our DFT code, r²SCAN single point with density of states (18 atoms, 54 k-points, 432-point k-mesh for the density of states): 41 s on 16 vCPUs (Intel Xeon).", "Our DFT code, r²SCAN+SOC single point with density of states (18 atoms, 54 k-points, 432-point k-mesh for the density of states): 91 s on 16 vCPUs (Intel Xeon).", "Together these used 2.8 vCPU-hours."]}}